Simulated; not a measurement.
{"material": "amorphous SiO₂/largely crystalline HfO₂ with an oxide layer of 50% Al and 50% Ti, at 3.6×10¹⁴ cations/cm²", "family": "thinner and thicker dipole layers between amorphous silica and largely crystalline hafnia", "design": {"dopant": "Al", "codopant": "Ti", "share": 50, "cations": 4}, "added_cations_1e14_per_cm2": {"Al": 1.81, "Ti": 1.81}, "method": "Learned potentials made this structure. NEP89 quenched the two films, and PET-MAD relaxed them, and then, with every mass set to 25 u, melted the middle of the stack at 5000 K, held it at 3200 K for 4.5 ps, cooled it to 1400 K in 9 ps and then to 100 K, and relaxed it. r²SCAN at 500 eV (PAW, Γ point, dipole correction) then relaxed it for up to 12 steps, towards 0.12 eV/Å. Atoms tagged 0 stayed where the potentials put them, and those tagged 2 moved as one body. The undoped stacks' and crystalline oxides' values were calculated beforehand in the DFT code, with the same PAW files. A threshold shift is the vacuum step of a blank, which is the same stack with a layer of HfO₂, less this stack's. The blank's layer has as many cations as this one. What HSE06 adds to the blank is taken from a blank with eight. No cell was tested for whether bonds still join the silica to the hafnia.", "check_against_measurements": "At this dose the method failed its check. With La, Al and Y, mean shifts from the blank were 0.165 V off, where predicting no shift gives 0.166, though the three came out in the measured order. From the stack with no layer, which wasn't the check's zero, they were 0.05 V off. The measured values were interpolated or scaled from other doses, and the other elements and quantities are unchecked at this one. Measured with Al alone, in other stacks: +40 mV for each 10¹⁴/cm² (Suarez-Segovia et al., IEEE Electron Device Letters), and +0.12 V for 0.56 nm of its oxide (Zheng et al., IEEE Transactions on Electron Devices, 2022). Measured with Ti alone, in other stacks: about +0.25 V for 1 nm of its oxide (Maeng et al., Applied Physics Letters 96, 082905, 2010).", "limits": "There is no silicon channel, gate metal or fixed charge, and the layer was put at the interface by hand. The potentials have no explicit long-range electrostatics. PET-MAD's energies favour large dipoles more than r²SCAN's do, so it probably exaggerates differences between layers. The slab's free faces can set its gap. The melt's height is fixed by an assumed volume for each oxide, which the added thickness mostly repeats.", "note": "This is one small glass. Its step scatters from glass to glass by 0.6 to 1.2 V, depending on the layer, so only the mean of many is a prediction. A state's shares are as the DFT code divides it among the atoms, and another division would give other shares.", "zero_of_the_shifts": "The blank only adds HfO₂ to HfO₂, which should shift nothing, yet its vacuum step lies 0.21 ± 0.05 V from that of the stack with no layer, for an unknown cause. So the zero of these shifts is unsure by about that much, and those from the blank were mostly more negative than the measured ones.", "threshold_shift_of_all_cells_V": {"mean": 0.027, "standard_error": 0.071, "cells": 127, "mean_from_the_stack_with_no_layer": 0.244}, "r2SCAN": {"vacuum_step_hafnia_less_silica_eV": -2.026, "slab_gap_eV": 3.265, "highest_filled_state_shares": {"Si": 0.03, "O": 0.96, "Hf": 0.0, "Ti": 0.0, "Al": 0.0}, "lowest_empty_state_shares": {"Si": 0.01, "O": 0.22, "Hf": 0.04, "Ti": 0.73, "Al": 0.0}, "threshold_shift_V": 0.679, "largest_force_left_eV_per_angstrom": 0.09, "dopants": {"Al": {"effective_coordination_number": 4.35, "oxygen_bond_angstrom": 1.769, "share_of_its_oxygens_on_Si": 0.57, "share_of_its_oxygens_on_Hf": 0.43}, "Ti": {"effective_coordination_number": 4.9, "oxygen_bond_angstrom": 1.888, "share_of_its_oxygens_on_Si": 0.5, "share_of_its_oxygens_on_Hf": 0.7}}, "Si_O_Si_bridges": 41, "oxygens_on_one_Si": 14, "O_O_bonds": 0}, "structure_from_the_learned_potentials": {"cell_angstrom": [10.5, 10.5, 28.0], "elements": "Si O Si O O Si Si O Si O O O O Si O Si O O O O Si O Si O O Si Si Si O O O O Si O O Si O O O Si O O O Si O Si O O O O O O O Si Si O O O O O O O Si Si Si O Si O O Si O O Hf Hf Hf Hf Hf O O O Hf Hf O Hf Hf O O O O O O Hf O O O O O O Hf Hf O Hf O O O O O O Hf O O O Hf O Hf O Hf Hf O O O O O Hf O Hf O O O O O Hf Hf O Hf Hf O O O O O O O O O Ti Ti O O Al O O Al O O", "tags": "11110010100100000000010111100001010100101010001010110011000111111111001122212222211122112112121211111212111212122212112122121212122112212111212211111111111", "positions_angstrom": [[7.057, 4.765, 9.306], [5.004, 2.546, 12.119], [6.787, 9.108, 15.121], [1.672, 3.831, 12.654], [0.617, 8.298, 5.958], [5.634, 7.336, 8.639], [5.272, 4.134, 11.74], [6.863, 6.361, 9.089], [10.01, 0.413, 10.98], [8.092, 10.269, 8.035], [0.619, 5.64, 6.094], [4.953, 8.055, 9.9], [3.835, 1.949, 5.468], [0.667, 4.243, 6.924], [4.625, 6.351, 7.813], [8.202, 0.136, 6.44], [4.425, 3.103, 7.71], [7.179, 9.641, 5.628], [0.771, 4.534, 8.523], [8.822, 2.155, 8.669], [4.677, 1.736, 8.548], [5.818, 4.157, 10.18], [8.435, 2.931, 7.302], [2.655, 9.451, 9.949], [6.156, 5.009, 12.797], [2.325, 5.187, 12.005], [4.096, 1.378, 11.401], [1.352, 7.004, 6.554], [7.817, 1.752, 6.317], [5.42, 7.312, 5.467], [9.778, 3.491, 6.602], [0.008, 9.363, 10.618], [3.579, 0.453, 6.111], [9.573, 4.996, 12.518], [2.006, 3.444, 6.492], [4.021, 9.034, 10.797], [9.753, 10.49, 5.96], [1.272, 7.04, 8.188], [3.717, 8.229, 12.127], [5.799, 8.831, 6.033], [4.815, 10.425, 11.18], [2.869, 7.014, 6.006], [2.707, 1.076, 12.168], [7.788, 0.97, 9.083], [6.238, 1.427, 8.872], [0.658, 9.84, 6.456], [8.281, 4.655, 10.349], [2.009, 0.063, 5.902], [10.037, 6.438, 10.172], [0.725, 9.852, 8.065], [8.422, 0.618, 10.574], [1.548, 9.446, 13.338], [3.978, 0.544, 7.689], [3.627, 3.347, 6.314], [8.984, 5.814, 11.243], [0.702, 1.03, 9.99], [5.976, 8.555, 7.626], [4.214, 4.76, 5.715], [7.401, 4.099, 7.825], [1.21, 9.68, 16.961], [10.484, 0.858, 12.48], [3.826, 1.926, 9.902], [9.542, 4.923, 14.139], [0.852, 5.946, 9.347], [1.485, 0.499, 13.092], [2.002, 6.368, 13.101], [1.166, 9.983, 9.6], [8.053, 6.93, 12.008], [4.566, 9.791, 5.55], [4.319, 6.324, 6.21], [1.706, 1.346, 14.494], [1.905, 5.688, 10.53], [6.896, 4.394, 21.001], [9.483, 2.641, 22.1], [4.233, 9.643, 22.093], [2.73, 4.364, 17.237], [9.485, 9.64, 22.097], [8.336, 0.894, 22.525], [5.487, 6.142, 20.517], [2.765, 6.143, 20.712], [1.649, 4.394, 21.004], [7.022, 6.6, 13.632], [10.157, 3.474, 14.528], [10.422, 2.67, 18.304], [9.482, 6.139, 22.099], [5.527, 4.396, 22.476], [8.656, 9.583, 17.194], [1.393, 4.377, 18.859], [0.276, 7.896, 22.466], [6.666, 7.942, 18.873], [6.477, 2.669, 16.78], [1.649, 7.894, 20.996], [1.357, 0.958, 18.858], [8.335, 4.394, 22.528], [4.046, 0.882, 18.692], [0.276, 4.389, 22.474], [7.922, 7.877, 15.294], [4.17, 4.367, 18.708], [5.275, 6.134, 18.399], [2.546, 0.909, 17.23], [3.756, 2.608, 16.896], [6.898, 7.889, 20.998], [1.36, 7.897, 18.857], [2.762, 2.646, 20.716], [6.599, 0.801, 18.652], [1.276, 2.665, 16.847], [4.112, 7.908, 18.656], [0.238, 2.636, 20.518], [5.205, 2.604, 18.386], [8.017, 6.14, 20.706], [1.369, 6.179, 16.871], [5.484, 2.652, 20.517], [6.9, 0.894, 20.998], [2.762, 9.644, 20.704], [10.347, 9.627, 18.386], [5.525, 0.895, 22.465], [7.841, 0.966, 16.981], [5.144, 9.633, 18.383], [8.336, 7.886, 22.525], [9.378, 4.604, 18.122], [8.012, 2.645, 20.711], [3.086, 7.897, 22.523], [9.37, 0.95, 18.544], [4.233, 2.645, 22.102], [6.169, 8.98, 16.677], [1.647, 0.893, 20.998], [10.379, 6.123, 14.76], [3.086, 0.892, 22.524], [9.332, 7.583, 18.289], [0.235, 9.645, 20.512], [5.527, 7.894, 22.469], [2.666, 7.99, 17.143], [7.726, 4.258, 16.939], [3.085, 4.397, 22.533], [4.234, 6.144, 22.102], [0.172, 6.122, 18.461], [5.485, 9.639, 20.509], [3.716, 9.74, 16.855], [8.038, 5.056, 14.833], [6.686, 4.306, 18.791], [0.242, 6.139, 20.519], [7.264, 0.144, 15.155], [0.276, 0.889, 22.472], [8.009, 9.641, 20.716], [2.559, 7.665, 15.11], [1.399, 3.161, 14.335], [7.764, 7.869, 17.289], [5.973, 8.328, 13.949], [2.351, 4.522, 15.16], [2.572, 8.08, 13.371], [3.866, 6.116, 16.952], [3.878, 4.914, 11.808], [1.597, 6.164, 14.96], [8.982, 2.6, 16.754], [6.841, 6.15, 17.018]]}, "structure_after_r2SCAN": {"cell_angstrom": [10.5, 10.5, 28.0], "elements": "Si O Si O O Si Si O Si O O O O Si O Si O O O O Si O Si O O Si Si Si O O O O Si O O Si O O O Si O O O Si O Si O O O O O O O Si Si O O O O O O O Si Si Si O Si O O Si O O Hf Hf Hf Hf Hf O O O Hf Hf O Hf Hf O O O O O O Hf O O O O O O Hf Hf O Hf O O O O O O Hf O O O Hf O Hf O Hf Hf O O O O O Hf O Hf O O O O O Hf Hf O Hf Hf O O O O O O O O O Ti Ti O O Al O O Al O O", "tags": "11110010100100000000010111100001010100101010001010110011000111111111001122212222211122112112121211111212111212122212112122121212122112212111212211111111111", "positions_angstrom": [[7.063, 4.762, 9.288], [5.002, 2.461, 12.107], [6.923, 9.01, 14.892], [1.752, 3.68, 12.487], [0.617, 8.298, 5.958], [5.634, 7.336, 8.639], [5.309, 4.033, 11.704], [6.863, 6.361, 9.089], [10.006, 0.4, 10.978], [8.092, 10.269, 8.035], [0.619, 5.64, 6.094], [4.95, 8.038, 9.89], [3.835, 1.949, 5.468], [0.667, 4.243, 6.924], [4.625, 6.351, 7.813], [8.202, 0.136, 6.44], [4.425, 3.103, 7.71], [7.179, 9.641, 5.628], [0.771, 4.534, 8.523], [8.822, 2.155, 8.669], [4.677, 1.736, 8.548], [5.854, 4.09, 10.153], [8.435, 2.931, 7.302], [2.641, 9.437, 9.928], [6.234, 4.856, 12.749], [2.379, 5.071, 11.889], [4.085, 1.316, 11.375], [1.352, 7.004, 6.554], [7.817, 1.752, 6.317], [5.42, 7.312, 5.467], [9.778, 3.491, 6.602], [-0.005, 9.354, 10.604], [3.579, 0.453, 6.111], [9.689, 4.885, 12.398], [2.006, 3.444, 6.492], [4.006, 9.009, 10.759], [9.753, 10.49, 5.96], [1.272, 7.04, 8.188], [3.71, 8.181, 12.071], [5.799, 8.831, 6.033], [4.822, 10.383, 11.135], [2.869, 7.014, 6.006], [2.705, 0.961, 12.143], [7.788, 0.97, 9.083], [6.238, 1.427, 8.872], [0.658, 9.84, 6.456], [8.324, 4.633, 10.277], [2.009, 0.063, 5.902], [10.114, 6.43, 10.174], [0.725, 9.852, 8.065], [8.424, 0.621, 10.578], [1.475, 9.292, 13.248], [3.978, 0.544, 7.689], [3.627, 3.347, 6.314], [9.055, 5.748, 11.182], [0.695, 1.026, 10.0], [5.976, 8.555, 7.626], [4.214, 4.76, 5.715], [7.401, 4.099, 7.825], [1.343, 9.504, 16.717], [10.499, 0.804, 12.491], [3.81, 1.91, 9.898], [9.65, 4.786, 14.006], [0.901, 5.934, 9.325], [1.489, 0.349, 13.055], [1.97, 6.239, 12.964], [1.153, 9.982, 9.594], [8.117, 6.827, 11.972], [4.566, 9.791, 5.55], [4.319, 6.324, 6.21], [1.792, 1.152, 14.472], [2.018, 5.64, 10.433], [7.03, 4.22, 20.755], [9.618, 2.466, 21.854], [4.368, 9.469, 21.846], [2.877, 4.204, 17.018], [9.62, 9.466, 21.851], [8.471, 0.72, 22.279], [5.621, 5.967, 20.27], [2.9, 5.968, 20.466], [1.784, 4.219, 20.757], [7.068, 6.463, 13.55], [10.297, 3.348, 14.377], [10.555, 2.507, 18.071], [9.617, 5.965, 21.853], [5.662, 4.222, 22.23], [8.822, 9.424, 16.952], [1.527, 4.212, 18.636], [0.411, 7.721, 22.22], [6.806, 7.782, 18.632], [6.615, 2.502, 16.55], [1.784, 7.72, 20.75], [1.491, 0.785, 18.596], [8.47, 4.219, 22.281], [4.167, 0.725, 18.431], [0.411, 4.215, 22.227], [8.044, 7.761, 15.083], [4.309, 4.201, 18.473], [5.429, 5.973, 18.15], [2.666, 0.749, 16.945], [3.894, 2.45, 16.636], [7.033, 7.714, 20.751], [1.494, 7.73, 18.626], [2.897, 2.471, 20.47], [6.733, 0.636, 18.423], [1.409, 2.545, 16.628], [4.259, 7.745, 18.422], [0.373, 2.461, 20.271], [5.331, 2.434, 18.134], [8.152, 5.965, 20.46], [1.541, 5.993, 16.686], [5.618, 2.477, 20.27], [7.034, 0.719, 20.752], [2.897, 9.47, 20.458], [10.499, 9.465, 18.141], [5.66, 0.721, 22.218], [7.98, 0.807, 16.746], [5.271, 9.488, 18.146], [8.471, 7.712, 22.279], [9.514, 4.441, 17.889], [8.146, 2.471, 20.465], [3.221, 7.723, 22.277], [9.505, 0.78, 18.306], [4.368, 2.471, 21.856], [6.337, 8.903, 16.462], [1.782, 0.719, 20.752], [10.452, 5.975, 14.688], [3.22, 0.718, 22.277], [9.476, 7.42, 18.04], [0.37, 9.47, 20.266], [5.661, 7.72, 22.222], [2.808, 7.829, 16.939], [7.86, 4.088, 16.714], [3.22, 4.222, 22.287], [4.369, 5.97, 21.856], [0.297, 5.948, 18.234], [5.62, 9.465, 20.263], [3.849, 9.573, 16.612], [8.144, 4.883, 14.676], [6.819, 4.15, 18.553], [0.376, 5.964, 20.273], [7.438, 0.028, 14.896], [0.411, 0.714, 22.225], [8.143, 9.466, 20.469], [2.641, 7.506, 14.934], [1.527, 2.991, 14.173], [7.913, 7.737, 17.059], [6.042, 8.21, 13.79], [2.468, 4.379, 14.944], [2.52, 7.948, 13.23], [4.043, 5.947, 16.7], [3.949, 4.866, 11.794], [1.679, 6.005, 14.808], [9.118, 2.436, 16.534], [6.99, 6.007, 16.782]]}, "run_times": ["melt and quench of 2 cells with the learned potential PET-MAD, 64 runs (155 atoms): 1,878 to 4,129 s each on 4 vCPUs (AMD EPYC, Intel Xeon).", "r²SCAN relaxation, 128 runs (155 atoms): 105 to 705 s each on 16 vCPUs (AMD EPYC, Intel Xeon).", "HSE06 single point, 4 runs (155 atoms): 358 to 824 s each on 16 vCPUs (AMD EPYC, Intel Xeon)."]}